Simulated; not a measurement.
{"formula": "Y8P3Te4Se", "space_group": "R-3m", "property": "orbital make-up of the electronic states", "method": {"name": "r²SCAN+rVV10, with Löwdin's projections of the states", "program": "our DFT code", "known_error": "In our tests on 61 crystals, our DFT code and VASP agreed within 0.05 eV on a centre and 1 point on a share nine times in ten, but another choice of orbitals often changes a share by 10 to 60% of itself, and typically moves a centre by 0.1 eV, or by 0.3 for an early metal's d and 0.7 for a metal's p."}, "notes": ["Our DFT code projects the states on free atoms' orbitals, made orthogonal by Löwdin's method, and our own script averages over energy, so counts and shares are approximate.", "A shell's centre is the mean energy of the middle 80% of its filled states, over all its element's atoms, and its marks are the means around their 10% and 90% points. Its count includes its share of the bonds, so a formally empty shell has one too.", "Energies are from the Fermi level, and states are counted down to −17 eV. A shell may have gaps between its marks, so its centre is a mean and needn't be a level. Weight in a distant band can pull a mark far out, and the centre too.", "Densities of states are of both spins, and are converged to about 5%, except beside narrow peaks and in dips. Those at the Fermi level are averaged over about 0.1 eV, so beside a steep edge they take in its tail.", "The rest of the states lies in shells that aren't named, such as most elements' outer s, or in no orbital, as between the atoms. Most metals' empty p shells aren't projected on, so their neighbours' counts and shares take in part of that weight.", "The d shell of Y is wide enough to take in part of the neighbours' states, so its weight in the filled states and at the Fermi level can be too high.", "These states are calculated without spin–orbit coupling, which would split Se 4p and Te 5p."], "structure": {"cell": {"a": 8.249, "c": 21.057}, "sites": [["Y", "6c", 0, 0, 0.2364], ["Y", "18h", 0.1609, 0.8391, 0.096], ["P", "9d", 0.5, 0, 0.5], ["Te", "3a", 0, 0, 0], ["Te", "9e", 0.5, 0, 0], ["Se", "3b", 0, 0, 0.5]], "relaxed_in": "r²SCAN+rVV10", "starting_structure": "a calculated one from the Alexandria database"}, "values": {"filled_shells": {"Y 4d": {"electrons_per_atom": 2.1, "centre_eV": null, "lower_mark_eV": null, "upper_mark_eV": -0.4}, "P 3p": {"electrons_per_atom": 3.9, "centre_eV": -3.48, "lower_mark_eV": -4.7, "upper_mark_eV": -2.8}, "Te 5s": {"electrons_per_atom": 1.6, "centre_eV": -12.39, "lower_mark_eV": -12.8, "upper_mark_eV": -11.8}, "Te 5p": {"electrons_per_atom": 4.6, "centre_eV": -3.98, "lower_mark_eV": -5.4, "upper_mark_eV": -2.6}, "Se 4p": {"electrons_per_atom": 4.6, "centre_eV": -5.08, "lower_mark_eV": -5.8, "upper_mark_eV": -3.8}}, "states_at_the_fermi_level_per_eV_per_atom": 0.32, "mean_states_per_eV_per_atom_in_ranges_from_the_fermi_level": {"−1.5 to 0 eV": 0.21, "−0.3 to 0 eV": 0.36, "0 to 0.3 eV": 0.36, "0 to 1.5 eV": 0.48}, "shares_at_the_fermi_level_percent": {"Y 4d": 84, "Te 5p": 6, "P 3p": 3, "Se 4p": 1, "the rest": 6}, "states_at_the_fermi_level_per_eV_per_atom_of_its_element": {"Y 4d": 0.53, "P 3p": 0.049, "Te 5s": 0.004, "Te 5p": 0.075, "Se 4p": 0.048}}, "ground_state": {"method": "r²SCAN+rVV10", "program": "our DFT code", "energy_above_hull_meV_per_atom": 7, "magnetic_order": "none"}, "notes_on_the_results": {"notes": ["Part of Y 4d lies far down, among the s bands, which pull its lower mark down to −9.2 eV, and can pull its centre too, which comes out at −3.46 eV, so neither is given as a value.", "Within 1.5 eV of the Fermi level the density of states, per eV and atom and averaged over about 0.1 eV, is highest (0.76) at the upper end of that range. Within 1.5 eV of the Fermi level it is lowest (0.007) at the lower end of that range."]}, "run_times": {"this_property": ["Our DFT code, r²SCAN+rVV10 single point with density of states (16 atoms, 6×6×6 k-mesh, 10×10×10 k-mesh for the density of states): 2.0 min on 16 vCPUs (Intel Xeon)."]}}